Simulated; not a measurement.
{"material": "CaHg2", "space_group": "P6/mmm (191)", "method": "Plane-wave PAW DFT in our DFT code, on a perfect, fully ordered crystal, which may really be disordered, or stable only at another pressure or temperature. The main method, r²SCAN, relaxed it at 0 K within its space group, and searched its primitive cell for a lower electronic or magnetic state. Its Fermi surface is in r²SCAN, PBEsol, LAK (the meta-GGA of Lebeda, Aschebrock and Kümmel), HSE06 and r²SCAN with spin–orbit coupling, all from that structure and any moments, with no further search. Spin–orbit coupling is left out unless it's named. The interpolated bands were cut into sheets at a row of energies, for a thermal mean at 295 K, and Chambers's formula was summed over the electrons' semiclassical orbits on them, without magnetic breakdown. Except in any section on phonons, the scattering isn't calculated. Every state is assumed to have either the same mean free path λ or the same relaxation time, whose size then cancels from the weak-field Hall coefficient. In LAK, HSE06 and r²SCAN with spin–orbit coupling the sheets are the program's coarser ones, since the run with the usual ones failed. The Hall tensors for assumed scattering in LAK, HSE06 and r²SCAN with spin–orbit coupling, at 295 K, and any bands' parts of them, come instead from further runs, in which our own code summed the weak-field limit of Chambers's formula over the sheets' triangles, with no orbits. Those sheets were cut at the usual accuracy, though in LAK, HSE06 and r²SCAN with spin–orbit coupling without the program's optional refinement.", "definitions": "The Hall tensor R is that of E = (R B) × J, and is negative for electrons. Its mean is a third of its trace. The Hall density is 1/|eR|, from that mean, and counts the carriers only for a single round pocket. ρλ is the resistivity times an equal path, and its mean is that of the mean conductivity. The Hall mobility is the size of the mean R over the mean resistivity, so in an anisotropic metal it mixes directions. It's left out where the anisotropy is extreme, or puts it above the mobility for every choice of axes. The ballistic conductance is per area of the named plane. x lies along a, y in the plane of a and b, and z at right angles to both.", "tests": "Our tests, as shares of a Hall tensor's largest component (or of 0.5e-10 m³/C, if that is more), for assumed scattering: in the main method, finer meshes and sheets moved about 4,000 metals' tensors at 0 K by a median 0.3%, about one in 100 by over 10%, and the worst by 56%. Our own sum over the triangles stands in for the orbits where the usual sheets failed, where ρλ differs over tenfold between directions, or where the tensors at 0 and 295 K lie very far apart. In PBEsol, VASP with BoltzTraP2 repeated 131 cells of up to 8 atoms within a median 2.5% for equal paths and 5% for equal times, though a tenth were over about 20% off, and the worst 73%. The finer settings moved the mean transverse magnetoresistance at 100 T nm by a median 0.3% of itself and up to 20%, where it's over 0.001%. HSE06's k-mesh is twice as coarse as the others', and neither it nor the phonons' meshes were tested.", "lab_check": "Our Hall coefficients missed their lab check, which was fixed beforehand for equal paths. In 15 nonmagnetic compounds at room temperature, two of them silicides and none an aluminide, the main method's differed from the measured ones by a median 59%, with one sign wrong, and 5 of 14 elements' signs were wrong too. For equal times the compounds' differed by 57%, with no sign wrong. With the phonons' own scattering they differed by 39%, with no sign wrong, in the 14 that gave a value. Most of the measurements are of films or were read off figures, and three doubtful ones were left out. Other studies of three of our worst misses, which we looked for only afterwards, differ from those used by up to tenfold and lie nearer to ours, so these figures may overstate our errors up to twofold.", "series": ["The Ca–Hg system: Hall coefficients", "Crystals in P6/mmm with 2 Hg and 1 X in the primitive cell: Hall coefficients"], "with_the_phonons'_scattering": {"method": "The linearised Boltzmann equation was solved at 295 K, at each functional's own 0 K lattice and without spin–orbit coupling, with harmonic phonons and their couplings from density-functional perturbation theory. It leaves out thermal expansion, anharmonicity, defects and all other scattering. The mean free path is ρλ over the resistivity, averaged over three axes.", "by_method": {"r²SCAN": {"Hall_coefficient_1e-10_m3_C": {"field along a": 0.831, "field along c": 5.55, "mean": 2.4}, "resistivity_uohm_cm": {"along a": 28.3, "along c": 17.6, "mean": 23.5}, "mean_free_path_nm": 6.62, "Hall_mobility_cm2_V_s": 10.0, "cell_lengths_A": [4.939, 4.939, 3.581]}, "PBEsol": {"Hall_coefficient_1e-10_m3_C": {"field along a": 0.874, "field along c": 6.61, "mean": 2.79}, "resistivity_uohm_cm": {"along a": 32.6, "along c": 17.8, "mean": 25.5}, "mean_free_path_nm": 5.79, "Hall_mobility_cm2_V_s": 11.0, "cell_lengths_A": [4.904, 4.904, 3.502]}, "RPBE": {"Hall_coefficient_1e-10_m3_C": {"field along a": 0.779, "field along c": 1.63, "mean": 1.06}, "resistivity_uohm_cm": {"along a": 38.6, "along c": 25.2, "mean": 32.8}, "mean_free_path_nm": 4.96, "Hall_mobility_cm2_V_s": 3.2, "cell_lengths_A": [5.083, 5.083, 3.731]}}, "the_resistivity's_lab_check": "This method missed its lab check. At room temperature the main method differed from the measured phonon-limited resistivities of 10 compounds by a factor of 1.6 on average (7 too low). Studies of one compound can differ by 70%. It differed from 16 less certain values, most of which include defects' resistance, by a factor of 1.9 on average (15 too low)."}, "Hall_coefficient_at_295_K_for_assumed_scattering_1e-10_m3_C": {"r²SCAN": {"equal_mean_free_paths": {"field along a": 0.342, "field along c": 8.57, "mean": 3.08}, "equal_relaxation_times": {"field along a": 1.11, "field along c": 15.0, "mean": 5.74}}, "PBEsol": {"equal_mean_free_paths": {"field along a": -0.346, "field along c": 8.18, "mean": 2.5}, "equal_relaxation_times": {"field along a": 1.23, "field along c": 14.2, "mean": 5.54}}, "LAK": {"equal_mean_free_paths": {"field along a": 0.554, "field along c": 9.23, "mean": 3.45}, "equal_relaxation_times": {"field along a": 1.09, "field along c": 15.4, "mean": 5.87}}, "HSE06": {"equal_mean_free_paths": {"field along a": 0.448, "field along c": 7.98, "mean": 2.96}, "equal_relaxation_times": {"field along a": 0.981, "field along c": 12.3, "mean": 4.76}}, "r²SCAN with spin–orbit coupling": {"equal_mean_free_paths": {"field along a": 0.675, "field along c": 9.11, "mean": 3.49}, "equal_relaxation_times": {"field along a": 1.52, "field along c": 13.6, "mean": 5.53}}}, "its_mean_for_equal_paths": {"sign": "All 5 methods with a value have it positive, though they share that assumption.", "range_across_methods_1e-10_m3_C": 0.99, "as_percent_of_their_mean_size": 32.0}, "from_that_mean": {"r²SCAN": {"sign": "as of holes", "Hall_density_1e22_per_cm3": 2.02, "Hall_density_per_atom": 0.51, "Hall_mobility_for_each_nm_of_path_cm2_V_s": 1.95}, "PBEsol": {"sign": "as of holes", "Hall_density_1e22_per_cm3": 2.5, "Hall_density_per_atom": 0.631, "Hall_mobility_for_each_nm_of_path_cm2_V_s": 1.63}, "LAK": {"sign": "as of holes", "Hall_density_1e22_per_cm3": 1.81, "Hall_density_per_atom": 0.457, "Hall_mobility_for_each_nm_of_path_cm2_V_s": 2.14}, "HSE06": {"sign": "as of holes", "Hall_density_1e22_per_cm3": 2.11, "Hall_density_per_atom": 0.532, "Hall_mobility_for_each_nm_of_path_cm2_V_s": 1.93}, "r²SCAN with spin–orbit coupling": {"sign": "as of holes", "Hall_density_1e22_per_cm3": 1.79, "Hall_density_per_atom": 0.451, "Hall_mobility_for_each_nm_of_path_cm2_V_s": 2.04}}, "by_band_in_r²SCAN_for_equal_paths": {"about": "The bands near the Fermi level, upwards in energy, but for those with next to no part. Two that a screw axis sticks together on a face of the zone count as one.", "bands": [{"percent_of_the_conductivity": 5.2, "part_of_the_mean_Hall_coefficient_1e-10_m3_C": 1.19}, {"percent_of_the_conductivity": 49.4, "part_of_the_mean_Hall_coefficient_1e-10_m3_C": 2.99}, {"percent_of_the_conductivity": 44.0, "part_of_the_mean_Hall_coefficient_1e-10_m3_C": -0.645}, {"percent_of_the_conductivity": 1.3, "part_of_the_mean_Hall_coefficient_1e-10_m3_C": -0.454}]}, "magnetoresistance": {"about": "The rise of the resistivity in a field, in % and to no finer than 0.001, for equal paths. It depends only on the field times the path. A mean is over fields and currents along x, y and z. These values have no lab check.", "transverse_mean": {"r²SCAN": {"100 T nm": 1.7, "1000 T nm": 34.0}, "PBEsol": {"100 T nm": 1.8, "1000 T nm": 37.0}, "LAK": {"100 T nm": 1.7, "1000 T nm": 33.0}, "HSE06": {"100 T nm": 1.8, "1000 T nm": 35.0}, "r²SCAN with spin–orbit coupling": {"100 T nm": 1.3, "1000 T nm": 30.0}}, "longitudinal_mean": {"r²SCAN": {"100 T nm": 0.65, "1000 T nm": 11.0}, "PBEsol": {"100 T nm": 0.69, "1000 T nm": 12.0}, "LAK": {"100 T nm": 0.65, "1000 T nm": 12.0}, "HSE06": {"100 T nm": 0.7, "1000 T nm": 12.0}, "r²SCAN with spin–orbit coupling": {"100 T nm": 0.44, "1000 T nm": 10.0}}, "in_r²SCAN_at_100_T_nm": {"field along x": {"current along x": 0.83, "current along y": 2.0, "current along z": 1.9}, "field along y": {"current along x": 2.0, "current along y": 0.86, "current along z": 2.0}, "field along z": {"current along x": 1.2, "current along y": 1.2, "current along z": 0.27}}}, "Fermi_surface": {"r²SCAN": {"rho_lambda_1e-16_ohm_m2": {"along a": 17.0, "along c": 13.8, "mean": 15.8}, "mean_speed_1e5_m_s": 8.85, "ballistic_conductance_1e15_S_m2": {"(0001)": 0.486, "(10-10)": 0.432, "(11-20)": 0.443, "(10-11)": 0.503}}, "PBEsol": {"rho_lambda_1e-16_ohm_m2": {"along a": 16.4, "along c": 13.4, "mean": 15.3}, "mean_speed_1e5_m_s": 8.27, "ballistic_conductance_1e15_S_m2": {"(0001)": 0.505, "(10-10)": 0.448, "(11-20)": 0.456, "(10-11)": 0.519}}, "LAK": {"rho_lambda_1e-16_ohm_m2": {"along a": 17.2, "along c": 14.3, "mean": 16.1}, "mean_speed_1e5_m_s": 8.79, "ballistic_conductance_1e15_S_m2": {"(0001)": 0.473, "(10-10)": 0.428, "(11-20)": 0.438, "(10-11)": 0.493}}, "HSE06": {"rho_lambda_1e-16_ohm_m2": {"along a": 16.4, "along c": 13.4, "mean": 15.3}, "mean_speed_1e5_m_s": 10.1, "ballistic_conductance_1e15_S_m2": {"(0001)": 0.508, "(10-10)": 0.446, "(11-20)": 0.459, "(10-11)": 0.518}}, "r²SCAN with spin–orbit coupling": {"rho_lambda_1e-16_ohm_m2": {"along a": 18.6, "along c": 14.6, "mean": 17.1}, "mean_speed_1e5_m_s": 8.26, "ballistic_conductance_1e15_S_m2": {"(0001)": 0.449, "(10-10)": 0.394, "(11-20)": 0.405, "(10-11)": 0.469}}}, "at_0_K": {"Hall_coefficient_1e-10_m3_C": {"r²SCAN": {"equal_mean_free_paths": {"field along a": 0.369, "field along c": 8.54, "mean": 3.1}, "equal_relaxation_times": {"field along a": 1.13, "field along c": 15.0, "mean": 5.77}}}, "largest_change_of_a_component_with_finer_meshes_and_sheets_in_r²SCAN": {"equal_mean_free_paths": {"1e-10_m3_C": 0.005, "percent_of_the_largest_component": 0.1}, "equal_relaxation_times": {"1e-10_m3_C": 0.033, "percent_of_the_largest_component": 0.2}}}, "copper_calculated_likewise": {"Hall_coefficient_at_295_K_1e-10_m3_C": {"with_the_phonons'_scattering": {"r²SCAN": -0.399, "PBEsol": -0.389, "RPBE": -0.477}, "equal_mean_free_paths": {"r²SCAN": -0.357, "PBEsol": -0.358, "LAK": -0.35, "HSE06": -0.375}, "equal_relaxation_times": {"r²SCAN": -0.452, "PBEsol": -0.453, "LAK": -0.444, "HSE06": -0.472}}, "transverse_magnetoresistance_at_100_T_nm_percent": {"r²SCAN": 0.027, "PBEsol": 0.027, "LAK": 0.027, "HSE06": 0.028}}, "structure_in_r²SCAN": {"conventional_cell": {"lengths_A": [4.9389, 4.9389, 3.5809], "angles_deg": [90.0, 90.0, 120.0]}, "primitive_vectors_A": [[4.9389, 0.0, 0.0], [-2.4695, 4.2772, 0.0], [0.0, 0.0, 3.5809]], "fractional_sites": [["Ca", 0.0, 0.0, 0.0], ["Hg", 0.3333, 0.6667, 0.5], ["Hg", 0.6667, 0.3333, 0.5]]}, "run_times": ["r²SCAN relaxation of the crystal, with a search for lower electronic states, in our DFT code (3 atoms): 20 s on 32 vCPUs (AMD EPYC).", "r²SCAN Fermi sheets at 295 K, with their orbits in a magnetic field, in our DFT code (3 atoms): 618 s on 16 vCPUs (AMD EPYC 9755).", "r²SCAN Fermi sheets at 0 K, with their orbits in a magnetic field, in our DFT code, 2 runs (3 atoms): 37 to 39 s each on 16 vCPUs (Intel Xeon).", "PBEsol Fermi sheets at 295 K, with their orbits in a magnetic field, in our DFT code (3 atoms): 145 s on 16 vCPUs (AMD EPYC).", "LAK Fermi sheets at 295 K, with their orbits in a magnetic field, in our DFT code, in which at least one calculation stopped for want of memory: 108 s on 16 vCPUs (Intel Xeon).", "LAK Fermi sheets at 295 K, with their orbits in a magnetic field, in our DFT code (3 atoms): 36 s on 16 vCPUs (Intel Xeon).", "HSE06 Fermi sheets at 295 K, with their orbits in a magnetic field, in our DFT code, in which at least one calculation stopped for want of memory: 40 s on 16 vCPUs (Intel Xeon).", "HSE06 Fermi sheets at 295 K, with their orbits in a magnetic field, in our DFT code (3 atoms): 29 s on 16 vCPUs (Intel Xeon).", "r²SCAN with spin–orbit coupling Fermi sheets at 295 K, with their orbits in a magnetic field, in our DFT code, in which at least one calculation stopped for want of memory: 47 s on 16 vCPUs (Intel Xeon).", "r²SCAN with spin–orbit coupling Fermi sheets at 295 K, with their orbits in a magnetic field, in our DFT code (3 atoms): 30 s on 16 vCPUs (Intel Xeon).", "r²SCAN phonons and their Hall coefficient, in our DFT code (3 atoms): 542 s on 32 vCPUs (Intel Xeon).", "PBEsol relaxation of the crystal, with a search for lower electronic states, in our DFT code (3 atoms): 75 s on 32 vCPUs (AMD EPYC).", "PBEsol phonons and their Hall coefficient, in our DFT code (3 atoms): 255 s on 32 vCPUs (AMD EPYC).", "RPBE relaxation of the crystal, with a search for lower electronic states, in our DFT code (3 atoms): 17 s on 32 vCPUs (AMD EPYC).", "RPBE phonons and their Hall coefficient, in our DFT code (3 atoms): 364 s on 32 vCPUs (AMD EPYC 9755).", "LAK Fermi sheets at 295 K, for the sum over their triangles, in our DFT code (3 atoms): 16 s on 16 vCPUs (AMD EPYC).", "HSE06 Fermi sheets at 295 K, for the sum over their triangles, in our DFT code (3 atoms): 39 s on 16 vCPUs (Intel Xeon).", "r²SCAN with spin–orbit coupling Fermi sheets at 295 K, for the sum over their triangles, in our DFT code (3 atoms): 33 s on 16 vCPUs (Intel Xeon)."]}